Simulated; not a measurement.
{"formula": "HfPt6In", "space_group": "P4/mmm", "property": "orbital make-up of the electronic states", "method": {"name": "r²SCAN, with Löwdin's projections of the states", "program": "our DFT code", "known_error": "In our tests on 61 crystals, our DFT code and VASP agreed within 0.05 eV on a centre and 1 point on a share nine times in ten, but another choice of orbitals often changes a share by 10 to 60% of itself, and typically moves a centre by 0.1 eV, or by 0.3 for an early metal's d and 0.7 for a metal's p."}, "notes": ["Our DFT code projects the states on free atoms' orbitals, made orthogonal by Löwdin's method, and our own script averages over energy, so counts and shares are approximate.", "A shell's centre is the mean energy of the middle 80% of its filled states, over all its element's atoms, and its marks are the means around their 10% and 90% points. Its count includes its share of the bonds, so a formally empty shell has one too.", "Energies are from the Fermi level, and states are counted down to −12 eV, or −17 for Hf 5d, In 5s and In 5p. A shell may have gaps between its marks, so its centre is a mean and needn't be a level. Weight in a distant band can pull a mark far out, and the centre too.", "Densities of states are of both spins, and are converged to about 5%, except beside narrow peaks and in dips. Those at the Fermi level are averaged over about 0.1 eV, so beside a steep edge they take in its tail.", "The rest of the states lies in shells that aren't named, such as most elements' outer s, or in no orbital, as between the atoms. Most metals' empty p shells aren't projected on, so their neighbours' counts and shares take in part of that weight.", "These states are calculated without spin–orbit coupling, which would split Hf 5d, In 5p and Pt 5d."], "structure": {"cell": {"a": 4.011, "c": 8.017}, "sites": [["Hf", "1a", 0, 0, 0], ["Pt", "1c", 0.5, 0.5, 0], ["Pt", "1d", 0.5, 0.5, 0.5], ["Pt", "4i", 0, 0.5, 0.2446], ["In", "1b", 0, 0, 0.5]], "relaxed_in": "r²SCAN", "starting_structure": "a calculated one from the Alexandria database"}, "values": {"filled_shells": {"Hf 5d": {"electrons_per_atom": 2.9, "centre_eV": -3.82, "lower_mark_eV": -6.3, "upper_mark_eV": -1.2}, "Pt 5d": {"electrons_per_atom": 9.0, "centre_eV": -3.4, "lower_mark_eV": -5.8, "upper_mark_eV": -1.1}, "In 5s": {"electrons_per_atom": 1.2, "centre_eV": -6.32, "lower_mark_eV": -9.2, "upper_mark_eV": -1.1}, "In 5p": {"electrons_per_atom": 2.1, "centre_eV": -4.75, "lower_mark_eV": -7.6, "upper_mark_eV": -1.5}}, "states_at_the_fermi_level_per_eV_per_atom": 0.51, "mean_states_per_eV_per_atom_in_ranges_from_the_fermi_level": {"−1.5 to 0 eV": 0.77, "−0.3 to 0 eV": 0.66, "0 to 0.3 eV": 0.37, "0 to 1.5 eV": 0.24}, "shares_at_the_fermi_level_percent": {"Pt 5d": 82, "Hf 5d": 4, "In 5p": 3, "In 5s": 1, "the rest": 10}, "states_at_the_fermi_level_per_eV_per_atom_of_its_element": {"Hf 5d": 0.16, "Pt 5d": 0.56, "In 5s": 0.043, "In 5p": 0.12}}, "ground_state": {"method": "r²SCAN", "program": "our DFT code", "energy_above_hull_meV_per_atom": 0, "magnetic_order": "none"}, "notes_on_the_results": {"notes": ["Within 1.5 eV of the Fermi level the density of states, per eV and atom and averaged over about 0.1 eV, is highest (1.06) at −1.30 eV. Within 1.5 eV of the Fermi level it is lowest (0.057) at +0.55 eV."]}, "run_times": {"this_property": ["Our DFT code, r²SCAN single point with density of states (8 atoms, 405 k-points, 2,048-point k-mesh for the density of states): 50 s on 4 vCPUs (Intel Xeon)."]}}